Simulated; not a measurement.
{"formula": "CsRbSnTeSe2", "space_group": "C2/m", "property": "Bader charges", "method": {"name": "r²SCAN+rVV10, with Bader's analysis of the density", "program": "our DFT code", "known_error": "In our tests on over 100 crystals, our DFT code's and VASP's mean charges of an element differed by 0.01 e in the median, and by about 0.3 e at most, in perchlorates, where our DFT code's match a calculation with all the electrons."}, "notes": ["Sites are numbered by element in the order of the structure's list, and are given only where an element's atoms differ by 0.05 e or more.", "A Bader charge is not an oxidation state: in a salt it's usually smaller, and in an alloy it also counts how the atoms share the space.", "Our own script averages the atoms' charges, and gives any maximum of the density on a bond between two like atoms of a non-metal or metalloid to those atoms.", "The values leave out spin–orbit coupling.", "The remaining notes are on the crystal's structure and ground state.", "The gap in r²SCAN+rVV10 is typically 20 to 30% too narrow, by our tests."], "values": {"mean_charges_e": {"Cs": 0.8, "Rb": 0.81, "Sn": 1.13, "Te": -0.87, "Se": -0.94}, "charges_of_unlike_sites_e": {"Se1": -0.89, "Se2": -0.99}, "mean_basin_volumes_Å3": {"Cs": 42.5, "Rb": 30.3, "Sn": 22.8, "Te": 56.9, "Se": 45.4}}, "structure": {"cell": {"a": 15.136, "b": 7.53, "c": 10.717, "beta": 127.06}, "sites": [["Cs", "4i", 0.1825, 0, 0.8079], ["Rb", "4i", 0.4058, 0, 0.645], ["Sn", "4i", 0.1237, 0, 0.1927], ["Te", "4i", 0.3223, 0, 0.2502], ["Se", "4g", 0, 0.2566, 0], ["Se", "4i", 0.1191, 0, 0.4191]], "relaxed_in": "r²SCAN+rVV10", "starting_structure": "a calculated one from the Open Quantum Materials Database"}, "ground_state": {"method": "r²SCAN+rVV10", "program": "our DFT code", "energy_above_hull_meV_per_atom": 19, "magnetic_order": "none"}, "run_times": {"this_property": ["Our DFT code, r²SCAN+rVV10 single point with Bader charges (12 atoms, 96 k-points): 20 s on 16 vCPUs (Intel Xeon)."]}}